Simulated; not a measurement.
{"formula": "C13H16N4O5", "space_group": "Cc", "property": "electric field gradients and quadrupole couplings", "method": {"name": "r²SCAN+rVV10", "program": "dft", "known_error": "In our tests on 74 crystals, 83 quadrupole couplings of various elements lay typically 10% from the measured ones, and within 25% four times in five, though small ones can be far off."}, "notes": ["The gradients are for atoms at rest. Vzz is the tensor's principal value of largest size. A coupling is the size of eQVzz/h, for the isotope's tabulated quadrupole moment Q (Stone, IAEA, INDC(NDS)-0833, 2021). A site's number counts its element's sites in the structure's order.", "Our tests had no ²H, and no ¹⁴N in a molecule. Where water or a CH₃, NH₃ or NH₄ group turns, a measured coupling is an average, and can be far smaller.", "The remaining notes are on the crystal's structure and ground state.", "In a crystal of molecules, the gap in r²SCAN+rVV10 was typically 35 to 45% narrower than by G₀W₀ in our tests."], "caution": "Some of these results are doubtful; see the notes after them.", "values": {"sites": {"C1": {"Vzz_1e21_V_per_m2": 3.84, "asymmetry": 0.17}, "C2": {"Vzz_1e21_V_per_m2": 1.42, "asymmetry": 0.36}, "C3": {"Vzz_1e21_V_per_m2": -3.69, "asymmetry": 0.03}, "C4": {"Vzz_1e21_V_per_m2": 2.95, "asymmetry": 0.21}, "C5": {"Vzz_1e21_V_per_m2": 0.92, "asymmetry": 0.23}, "C6": {"Vzz_1e21_V_per_m2": 1.33, "asymmetry": 0.33}, "C7": {"Vzz_1e21_V_per_m2": 3.98, "asymmetry": 0.08}, "C8": {"Vzz_1e21_V_per_m2": -3.54, "asymmetry": 0.14}, "C9": {"Vzz_1e21_V_per_m2": -2.69, "asymmetry": 0.44}, "C10": {"Vzz_1e21_V_per_m2": -1.81, "asymmetry": 0.33}, "C11": {"Vzz_1e21_V_per_m2": 1.66, "asymmetry": 0.93}, "C12": {"Vzz_1e21_V_per_m2": 2.18, "asymmetry": 0.13}, "C13": {"Vzz_1e21_V_per_m2": 2.49, "asymmetry": 0.96}, "H1": {"Vzz_1e21_V_per_m2": 2.91, "asymmetry": 0.18, "isotope": "2H", "quadrupole_coupling_size_MHz": 0.201, "highest_NQR_line_MHz": 0.16}, "H2": {"Vzz_1e21_V_per_m2": 2.8, "asymmetry": 0.07, "isotope": "2H", "quadrupole_coupling_size_MHz": 0.194, "highest_NQR_line_MHz": 0.149}, "H3": {"Vzz_1e21_V_per_m2": 3.31, "asymmetry": 0.12, "isotope": "2H", "quadrupole_coupling_size_MHz": 0.228, "highest_NQR_line_MHz": 0.178}, "H4": {"Vzz_1e21_V_per_m2": 2.71, "asymmetry": 0.08, "isotope": "2H", "quadrupole_coupling_size_MHz": 0.187, "highest_NQR_line_MHz": 0.144}, "H5": {"Vzz_1e21_V_per_m2": 2.94, "asymmetry": 0.06, "isotope": "2H", "quadrupole_coupling_size_MHz": 0.203, "highest_NQR_line_MHz": 0.156}, "H6": {"Vzz_1e21_V_per_m2": 2.75, "asymmetry": 0.08, "isotope": "2H", "quadrupole_coupling_size_MHz": 0.19, "highest_NQR_line_MHz": 0.146}, "H7": {"Vzz_1e21_V_per_m2": 2.84, "asymmetry": 0.08, "isotope": "2H", "quadrupole_coupling_size_MHz": 0.196, "highest_NQR_line_MHz": 0.151}, "H8": {"Vzz_1e21_V_per_m2": 2.8, "asymmetry": 0.1, "isotope": "2H", "quadrupole_coupling_size_MHz": 0.194, "highest_NQR_line_MHz": 0.15}, "H9": {"Vzz_1e21_V_per_m2": 2.79, "asymmetry": 0.09, "isotope": "2H", "quadrupole_coupling_size_MHz": 0.193, "highest_NQR_line_MHz": 0.149}, "H10": {"Vzz_1e21_V_per_m2": 2.84, "asymmetry": 0.11, "isotope": "2H", "quadrupole_coupling_size_MHz": 0.196, "highest_NQR_line_MHz": 0.153}, "H11": {"Vzz_1e21_V_per_m2": 2.67, "asymmetry": 0.09, "isotope": "2H", "quadrupole_coupling_size_MHz": 0.185, "highest_NQR_line_MHz": 0.143}, "H12": {"Vzz_1e21_V_per_m2": 2.79, "asymmetry": 0.17, "isotope": "2H", "quadrupole_coupling_size_MHz": 0.193, "highest_NQR_line_MHz": 0.153}, "H13": {"Vzz_1e21_V_per_m2": 3.12, "asymmetry": 0.15, "isotope": "2H", "quadrupole_coupling_size_MHz": 0.215, "highest_NQR_line_MHz": 0.17}, "H14": {"Vzz_1e21_V_per_m2": 3.71, "asymmetry": 0.11, "isotope": "2H", "quadrupole_coupling_size_MHz": 0.257, "highest_NQR_line_MHz": 0.2}, "H15": {"Vzz_1e21_V_per_m2": 2.8, "asymmetry": 0.1, "isotope": "2H", "quadrupole_coupling_size_MHz": 0.193, "highest_NQR_line_MHz": 0.15}, "H16": {"Vzz_1e21_V_per_m2": 2.87, "asymmetry": 0.09, "isotope": "2H", "quadrupole_coupling_size_MHz": 0.198, "highest_NQR_line_MHz": 0.153}, "O1": {"Vzz_1e21_V_per_m2": -13.0, "asymmetry": 0.63, "isotope": "17O", "quadrupole_coupling_size_MHz": 8.06, "highest_NQR_line_MHz": 2.27}, "O2": {"Vzz_1e21_V_per_m2": 14.6, "asymmetry": 0.6, "isotope": "17O", "quadrupole_coupling_size_MHz": 9.02, "highest_NQR_line_MHz": 2.55}, "O3": {"Vzz_1e21_V_per_m2": -13.6, "asymmetry": 0.6, "isotope": "17O", "quadrupole_coupling_size_MHz": 8.45, "highest_NQR_line_MHz": 2.39}, "O4": {"Vzz_1e21_V_per_m2": -13.2, "asymmetry": 0.82, "isotope": "17O", "quadrupole_coupling_size_MHz": 8.17, "highest_NQR_line_MHz": 2.22}, "O5": {"Vzz_1e21_V_per_m2": 14.6, "asymmetry": 0.66, "isotope": "17O", "quadrupole_coupling_size_MHz": 9.07, "highest_NQR_line_MHz": 2.54}, "N1": {"Vzz_1e21_V_per_m2": -6.64, "asymmetry": 0.51, "Vzz_axis": "at 50° to its shortest bond (to C)", "isotope": "14N", "quadrupole_coupling_size_MHz": 3.28, "highest_NQR_line_MHz": 2.88}, "N2": {"Vzz_1e21_V_per_m2": -7.97, "asymmetry": 0.04, "Vzz_axis": "at 87° to its shortest bond (to C)", "isotope": "14N", "quadrupole_coupling_size_MHz": 3.94, "highest_NQR_line_MHz": 3.0}, "N3": {"Vzz_1e21_V_per_m2": -4.64, "asymmetry": 0.6, "Vzz_axis": "at 89° to the line to its nearest atom, an H", "isotope": "14N", "quadrupole_coupling_size_MHz": 2.29, "highest_NQR_line_MHz": 2.06}, "N4": {"Vzz_1e21_V_per_m2": -7.62, "asymmetry": 0.1, "Vzz_axis": "at 90° to its shortest bond (to C)", "isotope": "14N", "quadrupole_coupling_size_MHz": 3.77, "highest_NQR_line_MHz": 2.92}}}, "structure": {"cell": {"a": 10.885, "b": 8.611, "c": 14.327, "beta": 108.21}, "sites": [["C", "4a", 0, 0.0198, 0], ["C", "4a", 0.037, 0.241, 0.2268], ["C", "4a", 0.0529, 0.3587, 0.2967], ["C", "4a", 0.1124, 0.1083, 0.2522], ["C", "4a", 0.1416, 0.3426, 0.3902], ["C", "4a", 0.2016, 0.0888, 0.345], ["C", "4a", 0.2042, 0.2636, 0.7186], ["C", "4a", 0.2156, 0.2073, 0.4142], ["C", "4a", 0.2547, 0.3086, 0.0889], ["C", "4a", 0.282, 0.4704, 0.2052], ["C", "4a", 0.3533, 0.3971, 0.8569], ["C", "4a", 0.3648, 0.348, 0.2431], ["C", "4a", 0.4436, 0.3422, 0.3425], ["H", "4a", 0.0007, 0.4323, 0.8226], ["H", "4a", 0.0285, 0.1373, 0.0244], ["H", "4a", 0.0428, 0.4843, 0.5572], ["H", "4a", 0.0851, 0.0545, 0.5135], ["H", "4a", 0.1012, 0.0174, 0.1979], ["H", "4a", 0.1373, 0.2362, 0.759], ["H", "4a", 0.1549, 0.4335, 0.4449], ["H", "4a", 0.1525, 0.2864, 0.6418], ["H", "4a", 0.2209, 0.254, 0.0176], ["H", "4a", 0.2595, -0.0158, 0.3638], ["H", "4a", 0.2712, 0.1671, 0.7246], ["H", "4a", 0.353, 0.1012, 0.5128], ["H", "4a", 0.3926, 0.1437, 0.1649], ["H", "4a", 0.4384, 0.1318, -0.008], ["H", "4a", 0.4362, 0.4739, 0.0385], ["H", "4a", 0.4663, 0.2452, 0.6549], ["O", "4a", 0.0188, 0.2635, 0.8836], ["O", "4a", 0.2993, 0.1965, 0.5062], ["O", "4a", 0.3523, 0.2825, 0.9077], ["O", "4a", 0.4524, 0.0501, 0.0412], ["O", "4a", 0.4788, 0.0124, 0.7702], ["N", "4a", 0.2128, 0.4458, 0.1099], ["N", "4a", 0.2772, 0.4026, 0.7604], ["N", "4a", 0.3454, 0.2459, 0.1657], ["N", "4a", 0.4291, 0.474, 0.3951]], "relaxed_in": "r²SCAN+rVV10", "starting_structure": "a measured one from the Crystallography Open Database"}, "ground_state": {"method": "r²SCAN+rVV10", "program": "dft", "energy_above_hull_meV_per_atom": 166, "magnetic_order": "none"}, "notes_on_the_results": {"notes": ["By Löwdin's projections, N1's p orbital along the axis of Vzz holds 1.54 electrons, and the two across it 1.21 each on average; N2's p orbital along the axis of Vzz holds 1.54 electrons, and the two across it 1.19 each on average; N4's p orbital along the axis of Vzz holds 1.54 electrons, and the two across it 1.19 each on average. These counts move charge from anions to cations, so they compare only between sites with like neighbours, and to about 0.03 electron. In our tests such counts followed large changes of a gradient, but not always those of about 10%.", "Where the asymmetry is near 1, Vzz's sign and axis say little."]}, "run_times": {"this_property": ["r²SCAN+rVV10 single point with electric field gradients (76 atoms, 72 k-points): 71 s on 16 vCPUs (Intel Xeon).", "r²SCAN+rVV10 single point (76 atoms, 72 k-points): 1.8 min on 16 vCPUs (Intel Xeon).", "Together these used 47 vCPU-minutes."]}}